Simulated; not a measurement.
{"formula": "C9H18N2O4", "space_group": "P2_1", "property": "refractive index and optical absorption", "method": {"name": "r²SCAN+rVV10 by independent particles, moved to HSE06's gap, without excitons, local fields, phonons or spin–orbit coupling", "program": "dft", "known_error": "In our tests on three crystals of molecules or rare-gas atoms the refractive index was 6 to 9% too high, partly because their relaxed cells are denser than the measured ones."}, "notes": ["The onsets rest on HSE06's gap, which is too narrow in such crystals, and leave out excitons, which lower a real edge and so take back much of that error, or reverse it. In our two tests, that gap lay 0.3 and 0.4 eV above the measured edge of absorption.", "Coordinates of k are in the reciprocal axes of the conventional cell.", "The remaining notes are on the crystal's structure and ground state.", "In a crystal of molecules, the gap in r²SCAN+rVV10 was typically 35 to 45% narrower than by G₀W₀ in our tests."], "caution": "The crystal's structure or ground state is in some doubt; see the notes after the results.", "values": {"refractive_index_at_long_wavelengths": 1.55, "electronic_permittivity": 2.41, "refractive_index_at_589_nm": 1.57, "refractive_index_at_589_nm_by_polarisation": {"along b": 1.55, "at 40° from c": 1.56, "at 34° from a": 1.6}, "birefringence_at_long_wavelengths": 0.049, "birefringence_at_589_nm": 0.051, "abbe_number": 59, "onset_of_direct_absorption_at_1_per_μm_eV": 6.38, "onset_above_band_gap_eV": 0.2, "onset_of_direct_absorption_at_10_per_μm_eV": 6.48, "direct_absorption_at_589_nm_per_μm": 0, "efficiency_of_an_ideal_solar_cell_0.5_μm_thick_by_direct_absorption_percent": 0.0}, "structure": {"cell": {"a": 5.348, "b": 6.16, "c": 17.328, "beta": 96.28}, "sites": [["C", "2a", 0.0269, -0.0044, 0.2445], ["C", "2a", 0.0814, 0.6818, 0.8071], ["C", "2a", 0.0611, 0.5, 0.9366], ["C", "2a", 0.1214, 0.2002, 0.6813], ["C", "2a", 0.2033, 0.0903, 0.3122], ["C", "2a", 0.2308, 0.6107, 0.8832], ["C", "2a", 0.2708, 0.2768, 0.5542], ["C", "2a", 0.3206, 0.1417, 0.6287], ["C", "2a", 0.3614, 0.8078, 0.9228], ["H", "2a", -0.0146, 0.346, 0.913], ["H", "2a", 0.0981, 0.1049, 0.0542], ["H", "2a", 0.0748, 0.2858, 0.1801], ["H", "2a", 0.0717, 0.2602, 0.5316], ["H", "2a", 0.1413, 0.8886, 0.2123], ["H", "2a", 0.1131, 0.8578, 0.6088], ["H", "2a", 0.2017, 0.7805, 0.7738], ["H", "2a", 0.1636, 0.4661, 0.9933], ["H", "2a", 0.224, 0.9326, 0.9337], ["H", "2a", 0.3064, 0.4474, 0.5686], ["H", "2a", 0.3383, 0.455, 0.7222], ["H", "2a", 0.3175, 0.1661, 0.4507], ["H", "2a", 0.3764, 0.4953, 0.8698], ["H", "2a", 0.3601, 0.882, 0.5547], ["H", "2a", 0.4113, 0.8094, 0.6474], ["H", "2a", 0.4946, 0.8797, 0.8866], ["H", "2a", 0.4635, 0.7635, 0.9787], ["H", "2a", 0.5124, 0.1698, 0.6554], ["O", "2a", 0.0796, 0.6008, 0.3239], ["O", "2a", 0.1225, 0.1106, 0.3771], ["O", "2a", 0.4187, 0.145, 0.2959], ["O", "2a", 0.4277, 0.2033, 0.4994], ["N", "2a", 0.1751, 0.3723, 0.7274], ["N", "2a", 0.2964, 0.9093, 0.6082]], "relaxed_in": "r²SCAN+rVV10", "starting_structure": "a measured one from the Crystallography Open Database"}, "ground_state": {"method": "r²SCAN+rVV10", "program": "dft", "energy_above_hull_meV_per_atom": 107, "magnetic_order": "none"}, "notes_on_the_results": {"notes": ["Every transition is moved up by 1.17 eV, which makes the least direct gap 6.38 eV, as in HSE06. The band gap in HSE06 is 6.18 eV, and without phonons nothing is absorbed between the two.", "The transition across r²SCAN+rVV10's least direct gap, at the zone-boundary point k = (0.5, 0, −0.5), is weak: its Kane energy 2|p|²/m is 0.54 eV, as a mean over polarisations. The first transition at that point whose mean Kane energy is 1 eV or more lies 1.65 eV higher.", "Some polarisation reaches 1 per μm at 6.38 eV, and at 6.48 eV all of them do, a spread of 0.10 eV. The first polarisation lies along b and the last at 11° from a, 90° apart.", "Up to 13 eV, the mean ε₂, smoothed by 0.1 eV, has peaks of 1.1 at 6.6 eV, 1.1 at 8.0 eV and 1.1 at 9.8 eV.", "The remaining notes are on the crystal's structure and ground state.", "The crystal's relaxation moved far from the starting structure.", "Its volume ends 7% smaller than in the measured structure from which it began. The calculation leaves out thermal and zero-point expansion."]}, "run_times": {"this_property": ["HSE06 single point with band energies (66 atoms, 12 k-points, bands at 6 k-points): 40 s on 16 vCPUs (Intel Xeon).", "r²SCAN+rVV10 single point with independent-particle optics (66 atoms, 40 k-points, 20-point k-mesh for the optics, 235 bands, k·p interpolation between the k-points): 44 s on 16 vCPUs (Intel Xeon).", "r²SCAN+rVV10 single point with independent-particle optics (66 atoms, 40 k-points, 1 k-point for the optics, 102 empty bands): 37 s on 16 vCPUs (Intel Xeon).", "Together these used 32 vCPU-minutes."]}}